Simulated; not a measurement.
{"formula": "CsPbBO3", "space_group": "P2_13", "property": "relaxed structure and formation energy", "method": {"name": "r²SCAN", "program": "dft", "known_error": "On oxides and halides in our tests, it missed measured formation enthalpies by 0.07 eV per atom and volumes by 1% on average. Its competing phases and elements may have used any of our builds. Put on one zero, their energies agreed within 0.13 meV per atom in nine of ten, but about one magnetic run in fifty ended in another state."}, "notes": ["A learned potential took the relaxation's first steps, and DFT finished it. No distortion of lower symmetry was looked for, except any that an order of spins or orbitals brings, so the crystal may be unstable against one.", "The values with spin–orbit coupling rest on a further run, with no atom moved. All the others leave it out. In our tests on four compounds of Pb, formation energies lay 0.12 eV per atom below measured enthalpies on average without the coupling, and 0.03 below with it.", "The hull is built from a list of measured and predicted phases of these elements, in the same method. Most of those were relaxed by a learned potential and then loosely by DFT, which in a few left the potential's cell as it was.", "Without spin–orbit coupling, which lowers free atoms of Tl, Pb, Bi and Po, the cohesive energy is too high.", "The formation energy is relative to bcc Cs, fcc Pb, α-rhombohedral B and O₂ molecules.", "Our list of phases has no other structure of this formula, so none was compared.", "The gap in r²SCAN is typically 20 to 30% too narrow, by our tests.", "With spin–orbit coupling a gap in r²SCAN is usually too narrow, so it needn't be nearer the real one than the gap without."], "values": {"formation_energy_eV_per_atom": -2.032, "energy_above_hull_meV_per_atom": 4, "cohesive_energy_eV_per_atom": 5.07, "band_gap_eV": 3.95, "gap_is_direct": false, "least_direct_gap_eV": 4.21, "density_g_per_cm3": 5.14, "volume_Å3_per_atom": 21.46, "magnetic_order": "none", "formation_energy_with_spin_orbit_eV_per_atom": -1.993, "band_gap_with_spin_orbit_eV": 3.76, "least_direct_gap_with_spin_orbit_eV": 3.84, "dimensions_of_bonding": 3, "is_polar": false, "nearest_neighbours_Å": {"B–O": 1.38, "Pb–O": 2.24, "Cs–O": 3.01}, "neighbours": {"Cs": "3 O at 3.01 Å [CsO₃, with angles of 113°; 3 more O at 3.63 Å]", "Pb": "6 O (3 at 2.24 and 3 at 2.99 Å) [PbO₃ trigonal pyramid]", "B": "3 O at 1.38 Å", "O": "1 B at 1.38 Å, 2 Pb at 2.24 and 2.99 Å and 1 Cs at 3.01 Å"}, "shortest_distances_of_other_pairs_Å": {"Pb–B": 3.0, "Cs–B": 3.37}, "lowest_mixture_of_other_formulas": [{"formula": "CsBO2", "space_group": "R-3c", "share_of_atoms": 0.667, "formation_energy_eV_per_atom": -2.429, "structure_is_from": "the Materials Project"}, {"formula": "PbO", "space_group": "P4/nmm", "share_of_atoms": 0.333, "formation_energy_eV_per_atom": -1.248, "structure_is_from": "the Materials Project"}], "energy_above_that_mixture_meV_per_atom": 4}, "structure": {"cell": {"a": 8.016}, "sites": [["Cs", "4a", 0.066, 0.066, 0.066], ["Pb", "4a", 0.445, 0.445, 0.445], ["B", "4a", 0.8232, 0.8232, 0.8232], ["O", "12b", 0.0354, 0.2461, 0.7378]], "relaxed_in": "r²SCAN", "before_relaxation": {"source": "a guess, made by putting other elements into another crystal's structure, and relaxing or resizing it with learned potentials", "space_group": "P2_13", "cell": {"a": 7.945}, "sites": [["Cs", "4a", 0.0715, 0.0715, 0.0715], ["Pb", "4a", 0.4472, 0.4472, 0.4472], ["B", "4a", 0.8214, 0.8214, 0.8214], ["O", "12b", 0.0361, 0.2444, 0.7408]]}}, "notes_on_the_results": {"notes": ["Through its 6 O, Pb shares edges with 3 B, and corners with 6 Pb (Pb–O–Pb 161°). Through its 3 O, B shares edges with 3 Pb. That count leaves out Cs.", "The relaxed crystal is itself among the listed phases, one built by analogy with a form of CsCaBO₃.", "No moments survive from a start with parallel spins.", "The band gap is indirect, from a point near k = (0.27, 0.13, 0.07) to a point near k = (0.46, 0.44, 0.46). The least direct gap lies at a point near k = (0.28, 0.28, 0.28). Here k is in the reciprocal axes of the conventional cell."]}, "run_times": {"relaxation_and_ground_state": ["The learned potential PET-MAD, first guess at the structure, which DFT may not use (24 atoms): 9 s on 4 vCPUs (AMD EPYC).", "r²SCAN single point, 3 runs (24 atoms): from 13 s (3×3×3 k-mesh) to 24 s (3×3×3 k-mesh, spin-polarised) on 4 vCPUs, summing to 51 s.", "r²SCAN relaxation (24 atoms, 3×3×3 k-mesh, 6 steps): 8 s on 16 vCPUs (Intel Xeon).", "r²SCAN single point with band energies, 3 runs (24 atoms, 3×3×3 k-mesh): from 12 s (bands at 53 k-points) to 40 s (bands at 54 k-points) on 16 vCPUs, summing to 65 s.", "r²SCAN single point with band energies (24 atoms, 3×3×3 k-mesh, bands at 7 k-points): 20 s on 4 vCPUs (Intel Xeon).", "r²SCAN+SOC single point with band energies, 2 runs (24 atoms, 3×3×3 k-mesh): 12 s (bands at 12 k-points) and 21 s (with a search for the band edges over many further k-points) on 16 vCPUs.", "Together these used 34 vCPU-minutes."]}}